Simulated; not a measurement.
{"formula": "C10H8ClMnN3O2", "space_group": "P-1", "property": "magnetocrystalline anisotropy and orbital moments", "method": {"name": "r²SCAN with spin–orbit coupling, in the projected form, by second variation", "program": "dft", "known_error": "On insulators with first-row d³ or high-spin d⁵ ions in our tests, it missed the measured anisotropy by up to 0.35 meV per magnetic atom. On eight of those in the DFT code, second variation missed by up to 0.13 meV, which was half of that crystal's measured value, and gave the wrong sign for one with a tiny anisotropy. r²SCAN has no unique form for spins that can tilt. On 60 random magnets with small cells, in the DFT code but with older PAW data and coarser k-meshes, the spin–orbit part in its multicollinear form, which we trust less, differed from the projected form's by a median of 21%, and had the other sign for 6. In the projected form, second variation came within 10% of self-consistent runs for 56 of the 58 of those that had both."}, "notes": ["These values belong to the calculated collinear order, which may well not be the real one, and another order would have others.", "The anisotropy is for 0 K, and includes the dipolar energy. We haven't tested the orbital moments against measurements.", "The remaining notes are on the crystal's structure and ground state.", "Without a U, the gap in r²SCAN+rVV10 of a compound with moments on an open d shell can be several times too narrow.", "r²SCAN+rVV10 can choose the wrong magnetic order, or give one to a crystal that really has none."], "values": {"anisotropy_constant_MJ_per_m3": 0.011, "anisotropy_energy_meV_per_magnetic_atom": 0.018, "easy_axis": "[0.67 −0.31 1]", "hard_axis": "[0.42 1 0.36]", "direction_is_clear_of_the_known_error": false, "orbital_moments_μB": {"spins along [0.67 −0.31 1]": {"Mn": 0.003}, "spins along [1 0.16 −0.35]": {"Mn": 0.002}}}, "structure": {"cell": {"a": 7.767, "b": 8.437, "c": 9.013, "alpha": 91.5, "beta": 103.46, "gamma": 109.88}, "sites": [["Mn", "2i", 0.057, 0.1976, 0.118], ["C", "2i", 0.0596, 0.2264, 0.4605], ["C", "2i", 0.092, 0.7184, 0.6183], ["C", "2i", 0.1057, 0.2237, 0.6188], ["C", "2i", 0.22, 0.6639, 0.5637], ["C", "2i", 0.2297, 0.4774, 0.0249], ["C", "2i", 0.2566, 0.175, 0.6858], ["C", "2i", 0.2995, 0.1327, 0.4363], ["C", "2i", 0.3306, 0.6287, 0.6929], ["C", "2i", 0.3388, 0.6431, 0.9725], ["C", "2i", 0.357, 0.1303, 0.5935], ["O", "2i", 0.0826, 0.371, 0.9368], ["O", "2i", 0.297, 0.4525, 0.1599], ["N", "2i", 0.1231, 0.7163, 0.7708], ["N", "2i", 0.1541, 0.1791, 0.3701], ["N", "2i", 0.2686, 0.6623, 0.8139], ["H", "2i", 0.0276, 0.2614, 0.6892], ["H", "2i", 0.23, 0.6494, 0.447], ["H", "2i", 0.2928, 0.1694, 0.8086], ["H", "2i", 0.3369, 0.7484, 0.0446], ["H", "2i", 0.37, 0.096, 0.3583], ["H", "2i", 0.4476, 0.5836, 0.7098], ["H", "2i", 0.4767, 0.0929, 0.6423], ["H", "2i", 0.4859, 0.6533, 0.9893], ["Cl", "2i", 0.2379, 0.0241, 0.055]], "relaxed_in": "r²SCAN+rVV10", "starting_structure": "a measured one from the Crystallography Open Database"}, "ground_state": {"method": "r²SCAN+rVV10", "program": "dft", "energy_above_hull_meV_per_atom": 226, "magnetic_order": "antiferromagnetic"}, "notes_on_the_results": {"notes": ["In the calculated order, spins are opposed in all of the Mn–Mn pairs at 3.63 Å. The real crystal's pattern can be another.", "Spin–orbit coupling is added to the collinear state by second variation. In r²SCAN the spin moments within atomic spheres are Mn ±4.21 μB. Without spin–orbit coupling, and on a rough k-mesh, the gap is about 2.0 eV.", "The easiest direction comes out as [0.67 −0.31 1]. Spins along [1 0.16 −0.35] cost 0.0185 meV per magnetic atom more, and along [0.42 1 0.36], the hardest, 0.0763. The barrier between the first two is K = 0.0110 MJ/m³. K is less than semilocal functionals usually miss by in an insulator, so which direction is easier isn't settled.", "In meV per magnetic atom, the energy along [1 0.16 −0.35] less that along [0.67 −0.31 1] is made of +0.0210 from spin–orbit coupling in second variation and −0.0025 from the dipolar fields between the atoms (without a sample's shape). Half the change in each element's spin–orbit energy is Mn +0.0122, C −0.0001, O +0.0017, N +0.0003, H +0.0000, Cl +0.0070. That splits what two elements cause together equally between them, and would add up to the first part if second order were exact.", "Orbital moments are means over a site's atoms, projected on orthogonalised (Löwdin) atomic orbitals, in second variation, and positive where parallel to the atom's spin.", "The dipolar part is summed over the spin density of the run without spin–orbit coupling. It leaves out each atom's field on itself, taking an atom to be all the points that lie nearest to it. With touching spheres as the atoms, it would be −0.0029 meV per magnetic atom, in place of −0.0025.", "In its projected form, r²SCAN sees the spin density only along the direction that is being tested, so a tilt of the spins away from that direction has no exchange field.", "The finest k-mesh has 144 points, with a smearing of 0.05 eV. The directions are compared by their free energies at that smearing. The PAW data and the cutoff, of 594 eV, are the defaults of the DFT code.", "The remaining notes are on the crystal's structure and ground state.", "Its volume ends 6% smaller than in the measured structure from which it began. The calculation leaves out thermal and zero-point expansion."]}, "run_times": {"this_property": ["r²SCAN single point (50 atoms, 18 k-points, spin-polarised): 28 s on 8 vCPUs (Intel Xeon).", "NumPy and SciPy, dipolar sum over the spin density: 43 s on 8 vCPUs (Intel Xeon).", "r²SCAN single point with force-theorem magnetic anisotropy, continued from the converged state, 2 runs (50 atoms, 18 k-points, spin-polarised): 74 s and 5.0 min (144-point k-mesh for the non-self-consistent bands) on 8 vCPUs (Intel Xeon).", "Together these used 59 vCPU-minutes."]}}